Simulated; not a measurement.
{"formula": "Ho2Al3Ge4", "space_group": "Cmce", "property": "optical response and colour of a metal", "method": {"name": "r²SCAN", "program": "our DFT code", "known_error": "In our tests on 21 metals, its reflectance near 633 nm missed the measured one by 4 percentage points in the median, but by 19 to 28 in copper, TiN and AuAl₂, and in an earlier test by 38 in VN."}, "notes": ["The spectrum is that of independent particles, without local fields or spin–orbit coupling. The free electrons' damping isn't calculated, but taken as 0.1 eV. The transitions between bands are smeared by 0.1 eV, and their lifetimes, which would smooth peaks and dips, are left out.", "A reflectance is a flat surface's at normal incidence, and the colour is that of its mirror reflection in daylight. They and ε are means over polarisations. The film is free-standing and has that mean ε, and the sunlight is AM1.5G. The sphere is far smaller than the wavelength, and a value for a range is a mean over photon energy.", "The 4f electrons of Ho are held in the core, so every transition from or to them is missing.", "The lowest plasmon is taken as the first energy at which ε₁ rises through zero with an ε₂ under 2, or under 5 if that zero is sharp. The strongest peak of energy loss can lie far higher. Over 8 eV ε₁ often grazes zero, so the plasmon can be many eV wide, and another zero could have counted. Its energy hasn't been tested against measurement.", "The remaining notes are on the crystal's structure and ground state.", "Ho is calculated as trivalent, with its 4f electrons held in the core, so their moment and levels are left out. Its PAW file is pslibrary's, regenerated with an added f projector that was set by agreement with VASP."], "structure": {"cell": {"a": 6.004, "b": 14.591, "c": 7.801}, "sites": [["Ho", "8f", 0, 0.1144, 0.4191], ["Al", "4a", 0, 0, 0], ["Al", "8e", 0.25, 0.2845, 0.25], ["Ge", "8e", 0.25, 0.4559, 0.25], ["Ge", "8f", 0, 0.1865, 0.0547]], "relaxed_in": "r²SCAN", "starting_structure": "a calculated one from the Materials Project"}, "values": {"unscreened_plasma_energy_of_free_electrons_eV": 3.72, "least_unscreened_plasma_energy_over_polarisations_eV": 1.88, "polarisation_of_plasmon_and_onset": "along a", "lowest_plasmon_eV": 16.11, "interband_onset_eV": null, "reflectance_percent": {"450 nm": 62, "550 nm": 63, "633 nm": 63, "650 nm": 63}, "permittivity_at_633_nm": {"ε1": 0.99, "ε2": 36}, "interband_ε2": {"0.5 eV": 47, "0.75 eV": 37, "1 eV": 42, "1.25 eV": 44, "1.5 eV": 43, "2 eV": 35, "3 eV": 24, "5 eV": 8.2}, "colour_CIELAB": {"L*": 83, "a*": 0, "b*": 1, "C*": 1}, "sunlight_absorbed_by_an_opaque_piece_percent": 36, "daylight_through_a_10_nm_film_percent": 12, "width_of_hyperbolic_range_eV": 0.0, "absorption_of_a_small_sphere_in_water_um2_per_um3": {"400 to 700 nm": 9.1, "700 to 1350 nm": 2.9}, "mean_interband_ε2_from_800_to_2500_nm": 42}, "ground_state": {"method": "r²SCAN", "program": "our DFT code", "energy_above_hull_meV_per_atom": 59, "magnetic_order_without_4f_moments": "none"}, "notes_on_the_results": {"notes": ["The free electrons' plasma energy is 3.72 eV (5.3 along a, 1.9 along b and 3.2 along c). The plasmon is given for light polarised along a, where the crystal conducts best. That polarisation's ε₁ first rises through zero at 1.28 eV, but with an ε₂ of 36 that is too damped to count as a plasmon. The lowest zero that is sharp, or has little loss, is the plasmon at 16.11 eV.", "For light polarised along a, the ε₂ of the transitions between bands is already over 1 at 0.3 eV, the lowest energy that is looked at, so no onset is given. A clear window, in which it stays under 1 just above the plasmon, is looked for only where the plasmon lies under 5 eV.", "At 633 nm, by axis, ε is −4.2 + 29i along a, 12 + 38i along b and −5.0 + 40i along c. Depending on the polarisation, it reflects 62% along a, 60% along b and 66% along c, a contrast of 6 points.", "The absorption of a small sphere of it in water has no strong, clear peak between 0.5 and 5 eV, but rises to 51 μm² per μm³ by 5 eV. The sphere's plasmon needs ε₁ near −3.5 and a small ε₂.", "From 0.3 eV, the lowest energy that is looked at, to 1.28 eV, ε₁ is negative for one polarisation and positive for another, and that is the widest of several such stretches. But to count as hyperbolic it has to be larger in size than ε₂ in both, and no such range is 0.05 eV wide. Within that stretch it comes nearest at 0.69 eV, where ε is −34 + 47i along a, 20 + 30i along b and 32 + 45i along c."]}, "run_times": {"this_property": ["Our DFT code, r²SCAN single point with independent-particle optics (18 atoms, 192 k-points, 119 empty bands): 45 min on 16 vCPUs (AMD EPYC)."]}}